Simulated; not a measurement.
{"material": "amorphous B₅₆Si₄₄ at 1.993 g/cm³", "family": "covalent amorphous films", "design": {"base": "B", "second": "Si", "second_percent": 44, "third": null, "third_percent": 0, "fourth": null, "fourth_percent": 0, "packing": 84}, "nominal_atomic_percent": {"B": 56.0, "Si": 44.0}, "method": "One cell of this glass, which learned potentials quenched from the melt and DFT then relaxed. One cell's values scatter about the glass's. Springs hindered gas molecules from forming while it was hot, and where there is Si they also hinder any O from bonding to C or H. The density is an input. So fast a quench leaves far more dangling bonds than a real film has, and the composition may really crystallise or unmix. VASP then calculated the cells in r²SCAN+rVV10 at one k-point, without spin. A cell counts as relaxed if no force is over 0.15 eV/Å. A learned potential proposes how the ions follow a strain or a field, and directions in which it slides are pinned. That can leave one cell's modulus a fifth too high. The moduli are Voigt's averages, an upper bound. Neighbours are counted within 0.4 Å of the sum of their covalent radii but not across four-membered rings, and their means are over the atoms other than hydrogen. The mean bond length averages each kind of bond's median, and leaves out bonds to hydrogen. The formation energy is from the elements' crystals and molecules, whose runs had their own cutoff and k-meshes, with no correction. The electrons' responses are plain r²SCAN's. The spectrum is of independent electrons on a finer mesh, with the empty bands raised by HSE06's shift. The index is at 633 nm, from ε∞ in a finite field, with that spectrum's dispersion. A defect's absorption can pull a cell's index below √ε∞.", "check_against_measurements": {"summary": "Against measurements on deposited films, at their measured densities, this method's mean error, and its root-mean-square error in a change, were: Young's modulus 15% high and 31% (9 cases, and 4 with no value); index 31% high and 76% (10 cases, and 7 with no value); dielectric constant κ 4% low and 23% (13 cases, and 1 with no value). Over amorphous materials of all sorts, they were 1% high and 2% for 50 bond lengths, and 1% high and 13% for 53 coordination numbers. The index did no better than predicting no change. No formation energy or thermal conductivity was compared.", "properties": {"Young's modulus": {"bar": "missed, with an error in a change of 31%, against a bar of 22% and 143% for predicting no change", "least_change_taken_as_resolved": "37%"}, "dielectric constant κ": {"bar": "missed, with an error in a change of 23%, against a bar of 15% and 40% for predicting no change", "least_change_taken_as_resolved": "27%"}, "mean bond length": {"bar": "missed, with an error in a change of 2.7% among films, against a bar of 2% and 22% for predicting no change", "least_change_taken_as_resolved": "4%"}, "mean coordination number": {"bar": "missed, with an error in a change of 13% (15% among films), against a bar of 10% and 69% for predicting no change", "least_change_taken_as_resolved": "17%"}}, "failed": {"refractive index": "an error in a change of 76%, against a bar of 3.5% and 18% for predicting no change"}}, "atoms_in_the_cell": {"B": 56, "Si": 44}, "density_g_per_cm3": 1.993, "youngs_modulus_gpa": 119.448, "mean_coordination": 4.76, "mean_bond_length_angstrom": 2.019, "formation_energy_ev_per_atom": 0.4, "pressure_gpa": -7.184, "bulk_modulus_gpa": 54.391, "shear_modulus_gpa": 52.667, "failures": [], "structure_from_the_learned_potential": {"cubic_cell_side_angstrom": 11.533, "positions_angstrom": {"B": [[3.884, 5.476, 7.651], [1.102, 5.171, 9.558], [10.394, 7.36, 6.106], [3.064, 5.259, 6.058], [6.013, 4.931, 2.936], [7.055, 4.072, 5.88], [11.271, 2.515, 9.494], [11.175, 5.386, 10.625], [5.714, 4.495, 4.629], [1.073, 1.005, 1.104], [0.796, 11.402, 10.132], [4.224, 6.658, 6.227], [0.147, 4.973, 7.987], [11.116, 8.929, 3.074], [11.149, 8.91, 5.863], [11.315, 6.271, 9.138], [6.592, 3.391, 7.589], [1.227, 9.382, 3.662], [8.679, 10.237, 5.005], [10.968, 3.712, 3.312], [8.744, 2.092, 4.115], [8.33, 3.525, 4.881], [1.43, 8.669, 5.265], [9.594, 10.215, 6.413], [8.824, 7.366, 6.699], [4.971, 4.87, 1.427], [6.028, 6.03, 5.768], [0.918, 3.56, 8.775], [10.494, 7.94, 4.44], [0.836, 11.48, 6.337], [6.813, 5.153, 7.334], [0.86, 11.398, 8.217], [10.04, 5.128, 8.882], [3.835, 3.855, 6.934], [10.605, 3.556, 8.316], [1.927, 0.723, 11.165], [9.899, 2.005, 8.277], [11.446, 10.551, 3.569], [5.441, 6.271, 7.489], [4.457, 5.716, 4.749], [10.31, 9.774, 4.563], [11.392, 0.894, 9.167], [9.306, 6.785, 4.967], [1.013, 4.233, 3.48], [0.625, 7.694, 3.825], [0.551, 3.782, 10.56], [11.402, 4.082, 4.904], [3.951, 4.037, 5.094], [0.559, 10.283, 5.144], [9.887, 8.703, 7.193], [8.098, 9.167, 6.378], [10.109, 3.019, 4.727], [4.727, 6.169, 2.988], [5.274, 4.485, 7.82], [0.415, 7.299, 5.481], [10.192, 2.239, 3.144]], "Si": [[5.391, 0.689, 4.589], [7.764, 0.303, 4.136], [7.07, 11.257, 9.266], [11.495, 8.66, 1.096], [6.468, 10.411, 11.455], [11.207, 0.653, 2.45], [9.474, 4.974, 4.144], [2.948, 6.024, 9.42], [2.549, 0.551, 7.098], [6.457, 9.868, 7.461], [5.425, 2.757, 5.882], [2.223, 9.181, 1.911], [7.838, 2.033, 8.907], [1.281, 9.65, 9.116], [3.843, 1.36, 2.779], [4.316, 6.308, 11.455], [5.46, 8.064, 8.57], [3.068, 8.259, 8.6], [8.363, 6.112, 8.253], [7.054, 4.581, 1.182], [0.91, 5.376, 6.079], [7.427, 7.449, 5.077], [3.376, 1.969, 10.483], [1.113, 6.075, 2.594], [1.602, 2.79, 0.431], [3.258, 8.507, 6.224], [8.382, 6.523, 0.956], [9.973, 3.731, 10.473], [10.589, 0.391, 7.162], [8.091, 2.701, 11.525], [2.775, 11.382, 1.314], [10.908, 6.39, 0.861], [8.776, 1.261, 2.038], [3.214, 6.996, 1.848], [3.937, 3.119, 1.079], [10.912, 9.976, 10.784], [2.704, 2.66, 8.153], [2.692, 3.184, 3.763], [7.958, 7.463, 10.286], [6.742, 6.976, 2.788], [4.447, 10.663, 6.274], [8.601, 9.76, 10.32], [5.784, 8.12, 10.874], [10.955, 8.264, 8.875]]}}, "structure_relaxed_by_dft": {"cubic_cell_side_angstrom": 11.533, "positions_angstrom": {"B": [[3.841, 5.497, 7.639], [1.098, 5.126, 9.546], [10.358, 7.284, 5.99], [3.052, 5.253, 6.053], [6.011, 5.041, 2.896], [7.068, 4.041, 5.864], [11.283, 2.439, 9.54], [11.211, 5.34, 10.673], [5.762, 4.608, 4.606], [1.07, 0.969, 1.073], [0.949, 11.293, 10.136], [4.177, 6.665, 6.241], [0.112, 4.957, 8.017], [11.147, 8.941, 3.018], [11.14, 8.833, 5.859], [11.28, 6.23, 9.183], [6.567, 3.428, 7.482], [1.277, 9.387, 3.656], [8.707, 10.177, 4.997], [10.993, 3.704, 3.299], [8.827, 2.014, 4.191], [8.345, 3.494, 4.908], [1.405, 8.645, 5.279], [9.635, 10.116, 6.445], [8.827, 7.185, 6.626], [4.785, 5.053, 1.541], [5.94, 6.125, 5.76], [0.881, 3.51, 8.759], [10.49, 7.901, 4.356], [0.822, 11.451, 6.38], [6.787, 5.189, 7.422], [0.838, 11.346, 8.218], [10.003, 5.088, 8.924], [3.842, 3.837, 6.967], [10.55, 3.491, 8.345], [2.019, 0.65, 11.25], [9.695, 2.073, 8.024], [11.507, 10.53, 3.589], [5.415, 6.335, 7.488], [4.406, 5.755, 4.761], [10.32, 9.729, 4.557], [11.456, 0.792, 9.283], [9.254, 6.721, 4.818], [1.031, 4.241, 3.367], [0.636, 7.681, 3.752], [0.578, 3.738, 10.567], [11.475, 4.103, 4.855], [3.941, 4.041, 5.084], [0.574, 10.257, 5.169], [9.897, 8.582, 7.172], [8.075, 9.216, 6.366], [10.066, 3.198, 4.643], [4.652, 6.23, 3.058], [5.248, 4.567, 7.765], [0.417, 7.263, 5.383], [10.275, 2.158, 3.261]], "Si": [[5.446, 0.662, 4.553], [7.823, 0.25, 4.112], [6.879, 11.335, 9.316], [0.039, 8.761, 1.04], [5.792, 10.476, 11.349], [11.247, 0.593, 2.453], [9.226, 4.964, 3.781], [2.923, 6.016, 9.423], [2.576, 0.554, 7.0], [6.43, 9.914, 7.477], [5.443, 2.782, 5.753], [2.332, 9.251, 1.898], [7.695, 2.078, 8.798], [1.262, 9.575, 9.072], [3.899, 1.298, 2.799], [4.336, 6.283, 11.408], [5.4, 8.112, 8.563], [3.058, 8.262, 8.587], [8.35, 6.124, 8.336], [7.724, 4.683, 1.808], [0.9, 5.361, 6.142], [7.362, 7.541, 5.119], [3.434, 1.999, 10.522], [1.152, 6.1, 2.534], [1.648, 2.773, 0.414], [3.198, 8.506, 6.228], [8.582, 6.7, 0.988], [10.005, 3.65, 10.512], [10.537, 0.31, 7.261], [8.162, 2.783, 0.214], [3.459, 11.215, 1.023], [11.019, 6.475, 0.834], [8.883, 1.168, 2.065], [3.219, 7.007, 1.784], [3.928, 3.196, 1.235], [10.769, 9.967, 10.693], [2.648, 2.609, 8.115], [2.707, 3.118, 3.728], [7.999, 7.625, 10.402], [6.747, 7.091, 2.768], [4.441, 10.648, 6.239], [8.31, 10.03, 10.759], [5.75, 8.108, 10.836], [10.851, 8.234, 8.958]]}}, "run_times": ["melt and quenches on learned NEPs in LAMMPS, and an anneal on PET-MAD-S 1.6, 6 runs (100 atoms): 4,901 to 6,369 s each on 4 vCPUs (AMD EPYC).", "r²SCAN+rVV10 relaxation in VASP, 5 runs (100 atoms): 567 to 1,100 s each on 16 vCPUs (AMD EPYC).", "a step, with no result, 3 runs: 58 to 2,824 s each on 16 vCPUs (AMD EPYC).", "r²SCAN+rVV10 elastic constants in VASP, 4 runs (100 atoms): 664 to 1,003 s each on 16 vCPUs (AMD EPYC).", "HSE06 levels in VASP, 3 runs (100 atoms): 61 to 121 s each on 16 vCPUs (AMD EPYC, Intel Xeon).", "r²SCAN optical spectrum in VASP, 3 runs (100 atoms): 252 to 464 s each on 16 vCPUs (AMD EPYC)."]}